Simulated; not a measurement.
{"series": "Ti in place of Ge at the dislocations of Ge", "what_changes": "the dislocation", "about": "These values are gathered from the members' own records, and the series may have further members that aren't given here. A pair of members is compared in the methods that have both. The methods disagree on it if two put it in opposite orders, each by more than any stated margin, and it's otherwise too close to tell if one is within that margin. Signs are counted likewise. A percentage is null where the mean size is within the margin. Agreement between methods doesn't show that they're right.", "quantities": [{"quantity": "the binding energy at the best place found, with the Fermi level at mid-gap unless a note says otherwise, in eV (positive for attraction)", "methods_and_checks": ["Plane-wave PAW DFT, on periodic arrays of dislocations 1 to 4 nm apart. r²SCAN relaxed the structures, and the other methods are single points. This kind of calculation missed its small check against measurements. In Si, r²SCAN binds neutral O 44% and neutral B 90% more strongly than measured, and neutral Au 53% more weakly, though measurements average over sites. A weaker check of sites, mostly against images of nitride alloys, passed with 9 of 10: in eight cases in GaN, AlN and diamond (four from one experiment) r²SCAN puts the solute on the observed side of the core, as its size alone would, and in GaN it picks the dislocation that gathers more Al, but not the one that gathers more Mg. Binding energies in other hosts, and the charge levels, are unchecked."], "members": [{"member": "30° Shockley partial", "note": "Its charge is 0 at the core and −1 in the perfect crystal. Its record lists doubts.", "r²SCAN": 1.03, "HSE06": 0.87, "dielectric-dependent r²SCAN hybrid": 0.93}, {"member": "90° Shockley partial (double period)", "note": "Its charge is −1 at the core and −1 in the perfect crystal. Its record lists doubts.", "r²SCAN": 1.3, "HSE06": 1.27, "dielectric-dependent r²SCAN hybrid": 1.26}, {"member": "90° Shockley partial (single period)", "note": "Its charge is 0 at the core and −1 in the perfect crystal. Its record lists doubts.", "r²SCAN": 1.37, "HSE06": 1.23, "dielectric-dependent r²SCAN hybrid": 1.27}, {"member": "Lomer edge dislocation", "note": "Its charge is −1 at the core and 0 in the perfect crystal. Its Fermi level is 12% of the way up the gap. In r²SCAN the clean cell would itself take up charge at that Fermi level, so the neutral line isn't the true reference there. Its record lists other doubts.", "r²SCAN": 0.92, "HSE06": 1.04, "dielectric-dependent r²SCAN hybrid": 0.94}, {"member": "perfect screw dislocation (glide set)", "note": "Its charge is −1 at the core and 0 in the perfect crystal. Its Fermi level is 48% of the way up the gap. In r²SCAN the clean cell would itself take up charge at that Fermi level, so the neutral line isn't the true reference there. Its record lists other doubts.", "r²SCAN": 1.14, "HSE06": 1.39, "dielectric-dependent r²SCAN hybrid": 1.17}], "agreement": {"margin": 0.03, "all methods": {"on_each_member's_sign": {"agree": 5, "disagree": 0}, "on_each_pair's_order": {"agree": 6, "disagree": 4}}, "HSE06 against r²SCAN": {"on_each_member's_sign": {"agree": 5, "disagree": 0}, "on_each_pair's_order": {"agree": 6, "disagree": 4}, "mean_difference": 0.008, "mean_absolute_difference_as_percent_of_the_mean_size": 12.2, "mean_absolute_difference_in_changes_between_members_as_percent_of_their_mean_size": 92.3}, "dielectric-dependent r²SCAN hybrid against r²SCAN": {"on_each_member's_sign": {"agree": 5, "disagree": 0}, "on_each_pair's_order": {"agree": 8, "disagree": 0, "too_close_to_tell": 2}, "mean_difference": -0.038, "mean_absolute_difference_as_percent_of_the_mean_size": 5.0, "mean_absolute_difference_in_changes_between_members_as_percent_of_their_mean_size": 32.5}}}]}